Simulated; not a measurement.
{"subject": "A step of wet etching: the Ge–O bond of Ge(OH)₃–OSiH₃, attacked in water by HF, with 3 further water molecules", "context": "The cluster is a free molecule that stands for one site of SiGe's oxide, with no lattice to hold it. The etchant is met in dilute HF. Clusters and etchants are crossed systematically, so this needn't be a workable etch, and one step's rate isn't a film's etch rate.", "cluster_smiles": "[OH][Ge:1]([OH])([OH])[O:2][SiH3]", "etchant_smiles": "[FH:3]", "numbered_atoms": "1 is the centre, 2 leaves it, and 3 or an atom like it attacks. Protons on N, O, S and halogens are free to move, so the names are of the starting forms.", "total_charge": 0, "method": {"search": "A learned potential (OrbMol-v2), with a correction for the solvent that we fitted to DFT, searched at random for the complexes, intermediates and saddles, with protons passing directly or by way of the other molecules. It kept only paths on which the named etchant breaks the named bond, though a water may bind the centre too, and which leave the cluster's other bonds whole. So an attack by another of the molecules, on another bond or on a capping group may be faster. Most of that search ran on a quicker network that we taught to copy the potential, which then refined the lowest. All structures are closed shells, so no path by way of radicals, or of the solid's own electrons and holes, was searched.", "structures_and_vibrations": "B3LYP-D4 in PySCF, in a C-PCM continuum of water with SMD's radii (but at least 2 Å for metals), then converged the lowest candidates, followed each saddle downhill to both its ends by relaxations in short steps, and gave the vibrations, by differences of its forces. Its basis is def2-SVP on H to F, and def2-TZVP on heavier atoms without the main groups' f functions, with diffuse functions on N, chalcogens and halogens. Every structure, vibration and energy here is from DFT or beyond. ", "energies": "Final energies are single points by PySCF, in the def2-TZVPD basis with density fitting, in SMD's continuum of water at 25 °C, with SMD18's radii for Br and I and at least 2 Å for each metal. Elements past Kr have def2's scalar-relativistic core potentials, and there is no other relativity, no spin–orbit coupling and no counterpoise correction. The second continuum is C-PCM, with 1.2 times the van der Waals radii (1.32 Å for H, and at least 2.4 Å for metals) and no surface tensions. The values in a vacuum are on the same structures. There most ions with two or more negative charges don't bind their last electrons, which only the basis holds in. CCSD(T) is a composite estimate of its basis limit in a vacuum, with ωB97M-V's solvation energy added: Hartree–Fock in quadruple zeta, MP2's correlation extrapolated from triple and quadruple zeta (both by PySCF), and Psi4's DLPNO-CCSD(T) less its local MP2 in triple zeta, with its normal cut-offs, but for a tight one on pairs and looser ones on triples. The bases are jun-cc-pV(n+d)Z for H, B to F and Al to Cl, cc-pwCVnZ for the d block, and aug-cc-pwCVnZ less its highest diffuse shell for the heavier p block, with core potentials from Cu on. The d block's outer cores and the heavier p block's d shells are correlated, and other cores are frozen. On 14 small reactions of ours, the local approximation was 0.014 eV (0.6% of their mean size) from canonical CCSD(T) on average, and at most 0.04 eV (3%), and bound every complex a little too weakly.", "charges_and_bond_orders": "Charges, Wiberg's bond orders (both in intrinsic atomic orbitals) and frontier levels are ωB97M-V's in SMD. Atoms are numbered by their lines in that point's own structure, and angles are in degrees.", "free_energies": "A free energy adds to each method's energy the zero-point and thermal terms of a rigid rotor and harmonic oscillator, with Grimme's free-rotor entropy for soft modes, at 1 mol/L. Each state is the lowest arrangement that was found for it, with no symmetry number or entropy of conformers, so values are for one bond. Changes of conformer and of hydrogen bonds, the moves of protons away from an intermediate's centre or within the reactants' and products' complexes, and a metal's uptake of water are all taken to be fast.", "barriers_and_rates": "The barrier is the largest rise in free energy along the path, from the separate reactants, their complex, or any intermediate that is reached before that rise's top. B3LYP-D4, with estimated thermal terms, judges which minima off the path are so reached. But where such a minimum seemed deep enough to raise the barrier, and its way in lay within about 30 kJ/mol of that top, ωB97M-V at 25 °C settles it for all methods. Every method's barrier is along the path that is lowest by ωB97M-V, which needn't be its own lowest. Rates are Eyring's, with no tunnelling or recrossing. The continuum is that of pure water at 25 °C at every temperature, which is a rough stand-in for a hot or concentrated bath, and its own entropy is counted in the energy. Bringing molecules together costs a gas's entropy here, so a barrier from the separate reactants probably grows too fast with temperature, by roughly 15 kJ/mol in 100 K, and these rates give no reliable activation energy."}, "known_errors": "These calculations missed their check against measurements, in every method. On 31 measured rates of molecules in water, ωB97M-V's barriers are 13 kJ/mol (17%) off on average, which is over a hundredfold in rate. It orders 49 of 53 clearly different pairs of molecules' rates rightly, but its differences are about as far off as the measured ones are large. Against 19 etch rates of Si, Ge and their compounds, each taken as one site's barrier, it's 27 kJ/mol (30%) off, and orders only 16 of 21 clear pairs rightly, so it doesn't predict selectivities. Its 22 activation energies are 30 kJ/mol (51%) too low on average. No molecule tested an oxidation, fluoride's attack on Si, or any bond of Si or Ge but Si–O, and nothing tested HfO₂, ZrO₂, a low-k film or any III–V compound but AlN. In our own tests, three new searches in place of the one, with an earlier and less thorough way of following them up, moved 102 barriers by 4 kJ/mol (6%) on average, 13 of them by over 10, and by at most 26. Converging and vibrating the structures again in a triple-zeta basis on every atom moved 21 smaller cases' barriers by 1.2 kJ/mol (1.4%) on average, and by at most 4. The forces leave out the grid's response. Adding it, on a finer grid, moved 34 structures' free energies by 0.3 kJ/mol on average (0.4% of a typical barrier), and by at most 3.", "separate_reactants": {"about": "The zero of every level is the cluster alone at 1 mol/L, and the etchant together with its waters at 1 mol/L, each in the continuum.", "cluster": {"centre": "Ge2", "centre's_charge": 1.8, "centre's_neighbours": [{"atoms": "Ge2–O5", "group": "O(Si), which leaves", "length_ang": 1.762, "bond_order": 0.74, "charge": -0.98, "hydrogen_bonds_accepted": 0}, {"atoms": "Ge2–O1", "group": "OH", "length_ang": 1.772, "bond_order": 0.78, "charge": -0.86, "hydrogen_bonds_accepted": 0, "angle_from_the_leaving_atom": 102}, {"atoms": "Ge2–O3", "group": "OH", "length_ang": 1.771, "bond_order": 0.78, "charge": -0.87, "hydrogen_bonds_accepted": 0, "angle_from_the_leaving_atom": 113}, {"atoms": "Ge2–O4", "group": "OH", "length_ang": 1.771, "bond_order": 0.78, "charge": -0.87, "hydrogen_bonds_accepted": 0, "angle_from_the_leaving_atom": 112}], "highest_filled_eV": -11.138, "lowest_empty_eV": 0.47, "imaginary_modes_counted_as_real_per_cm": ["2i"]}, "etchant_with_its_waters": {"molecules": "HF + 3 H₂O", "highest_filled_eV": -11.694}}, "mechanism": "associative: the centre takes a new group, and the bond breaks afterwards", "lowest_path_found": [{"point": "the reactants' complex", "molecules": "GeSiH₆O₄ + HF + 3 H₂O", "free_energy_at_25_C_kJ_per_mol": {"ωB97M-V": 22.9, "PBE0-D3(BJ)": 18.1, "r²SCAN-D4": 13.9, "LC-ωPBE-D3(BJ)": 24.3, "CCSD(T)": 27.3, "ωB97M-V in C-PCM": 28.0}, "energy_without_thermal_terms_by_ωB97M-V_kJ_per_mol": -37.1, "centre": "Ge2", "centre's_charge": 1.79, "centre's_neighbours": [{"atoms": "Ge2–O5", "group": "O(Si), which leaves", "length_ang": 1.757, "bond_order": 0.76, "charge": -0.97, "hydrogen_bonds_accepted": 0}, {"atoms": "Ge2–O1", "group": "OH", "length_ang": 1.796, "bond_order": 0.71, "charge": -0.84, "hydrogen_bonds_accepted": 1, "angle_from_the_leaving_atom": 110}, {"atoms": "Ge2–O3", "group": "OH", "length_ang": 1.761, "bond_order": 0.81, "charge": -0.89, "hydrogen_bonds_accepted": 0, "angle_from_the_leaving_atom": 106}, {"atoms": "Ge2–O4", "group": "OH", "length_ang": 1.766, "bond_order": 0.8, "charge": -0.88, "hydrogen_bonds_accepted": 0, "angle_from_the_leaving_atom": 108}]}, {"point": "saddle 1", "what": "Between the two ends of its descents, Ge2–F7 forms, H17 moves from F7 to O8 and H19 moves from O8 to O9.", "unstable_mode_per_cm": "145i", "that_mode_mostly_changes": ["F7–H17", "Ge2–F7", "O8–H17", "O9–H19"], "free_energy_at_25_C_kJ_per_mol": {"ωB97M-V": 34.7, "PBE0-D3(BJ)": 34.8, "r²SCAN-D4": 25.1, "LC-ωPBE-D3(BJ)": 38.1, "CCSD(T)": 47.9, "ωB97M-V in C-PCM": 38.4}, "energy_without_thermal_terms_by_ωB97M-V_kJ_per_mol": -29.3, "centre": "Ge2", "centre's_charge": 1.77, "centre's_neighbours": [{"atoms": "Ge2–O5", "group": "O(Si), which leaves", "length_ang": 1.776, "bond_order": 0.71, "charge": -0.99, "hydrogen_bonds_accepted": 0}, {"atoms": "Ge2–O1", "group": "OH", "length_ang": 1.785, "bond_order": 0.74, "charge": -0.84, "hydrogen_bonds_accepted": 1, "angle_from_the_leaving_atom": 100}, {"atoms": "Ge2–O3", "group": "OH", "length_ang": 1.788, "bond_order": 0.73, "charge": -0.83, "hydrogen_bonds_accepted": 1, "angle_from_the_leaving_atom": 100}, {"atoms": "Ge2–O4", "group": "OH", "length_ang": 1.774, "bond_order": 0.78, "charge": -0.86, "hydrogen_bonds_accepted": 0, "angle_from_the_leaving_atom": 102}, {"atoms": "Ge2–F7", "group": "F", "length_ang": 2.452, "bond_order": 0.14, "charge": -0.62, "hydrogen_bonds_accepted": 1, "angle_from_the_leaving_atom": 178}], "other_changing_bonds": [{"atoms": "F7–H17", "length_ang": 1.204, "bond_order": 0.35}, {"atoms": "O8–H17", "length_ang": 1.153, "bond_order": 0.47}, {"atoms": "O8–H19", "length_ang": 1.032, "bond_order": 0.65}, {"atoms": "O9–H19", "length_ang": 1.539, "bond_order": 0.19}]}, {"point": "intermediate 1", "what": "an adduct", "molecules": "GeSiH₆O₄F⁻ + H₃O⁺ + 2 H₂O", "free_energy_at_25_C_kJ_per_mol": {"ωB97M-V": 20.5, "PBE0-D3(BJ)": 20.5, "r²SCAN-D4": 8.5, "LC-ωPBE-D3(BJ)": 24.6, "CCSD(T)": 37.9, "ωB97M-V in C-PCM": 19.3}, "energy_without_thermal_terms_by_ωB97M-V_kJ_per_mol": -55.0, "centre": "Ge2", "centre's_charge": 1.76, "centre's_neighbours": [{"atoms": "Ge2–O5", "group": "O(Si), which leaves", "length_ang": 1.884, "bond_order": 0.54, "charge": -0.97, "hydrogen_bonds_accepted": 1}, {"atoms": "Ge2–O1", "group": "OH", "length_ang": 1.8, "bond_order": 0.73, "charge": -0.87, "hydrogen_bonds_accepted": 0, "angle_from_the_leaving_atom": 90}, {"atoms": "Ge2–O3", "group": "OH", "length_ang": 1.812, "bond_order": 0.69, "charge": -0.84, "hydrogen_bonds_accepted": 1, "angle_from_the_leaving_atom": 91}, {"atoms": "Ge2–O4", "group": "OH", "length_ang": 1.812, "bond_order": 0.69, "charge": -0.84, "hydrogen_bonds_accepted": 1, "angle_from_the_leaving_atom": 91}, {"atoms": "Ge2–F7", "group": "F", "length_ang": 1.883, "bond_order": 0.47, "charge": -0.65, "hydrogen_bonds_accepted": 0, "angle_from_the_leaving_atom": 180}]}, {"point": "saddle 2", "what": "Between the two ends of its descents, H13 moves from O8 to O5.", "unstable_mode_per_cm": "477i", "that_mode_mostly_changes": ["O8–H13", "O5–H13"], "free_energy_at_25_C_kJ_per_mol": {"ωB97M-V": 20.1, "PBE0-D3(BJ)": 21.3, "r²SCAN-D4": 9.6, "LC-ωPBE-D3(BJ)": 21.8, "CCSD(T)": 37.7, "ωB97M-V in C-PCM": 17.0}, "energy_without_thermal_terms_by_ωB97M-V_kJ_per_mol": -40.7, "note": "By ωB97M-V, with the thermal terms, it lies under a neighbouring minimum, and so is no barrier from that side.", "centre": "Ge2", "centre's_charge": 1.77, "centre's_neighbours": [{"atoms": "Ge2–O5", "group": "OH(Si), which leaves", "length_ang": 1.946, "bond_order": 0.45, "charge": -0.89, "hydrogen_bonds_accepted": 0}, {"atoms": "Ge2–O1", "group": "OH", "length_ang": 1.793, "bond_order": 0.73, "charge": -0.87, "hydrogen_bonds_accepted": 0, "angle_from_the_leaving_atom": 87}, {"atoms": "Ge2–O3", "group": "OH", "length_ang": 1.793, "bond_order": 0.74, "charge": -0.88, "hydrogen_bonds_accepted": 0, "angle_from_the_leaving_atom": 88}, {"atoms": "Ge2–O4", "group": "OH", "length_ang": 1.803, "bond_order": 0.7, "charge": -0.84, "hydrogen_bonds_accepted": 1, "angle_from_the_leaving_atom": 88}, {"atoms": "Ge2–F7", "group": "F", "length_ang": 1.857, "bond_order": 0.5, "charge": -0.64, "hydrogen_bonds_accepted": 0, "angle_from_the_leaving_atom": 180}], "other_changing_bonds": [{"atoms": "O5–H13", "length_ang": 1.191, "bond_order": 0.42}, {"atoms": "O8–H13", "length_ang": 1.222, "bond_order": 0.4}]}, {"point": "intermediate 2", "what": "an adduct", "molecules": "GeSiH₇O₄F + 3 H₂O", "free_energy_at_25_C_kJ_per_mol": {"ωB97M-V": 20.5, "PBE0-D3(BJ)": 25.3, "r²SCAN-D4": 14.9, "LC-ωPBE-D3(BJ)": 26.6, "CCSD(T)": 34.7, "ωB97M-V in C-PCM": 18.4}, "energy_without_thermal_terms_by_ωB97M-V_kJ_per_mol": -45.6, "centre": "Ge2", "centre's_charge": 1.78, "centre's_neighbours": [{"atoms": "Ge2–O5", "group": "OH(Si), which leaves", "length_ang": 2.016, "bond_order": 0.39, "charge": -0.85, "hydrogen_bonds_accepted": 0}, {"atoms": "Ge2–O1", "group": "OH", "length_ang": 1.792, "bond_order": 0.73, "charge": -0.86, "hydrogen_bonds_accepted": 0, "angle_from_the_leaving_atom": 84}, {"atoms": "Ge2–O3", "group": "OH", "length_ang": 1.804, "bond_order": 0.7, "charge": -0.84, "hydrogen_bonds_accepted": 1, "angle_from_the_leaving_atom": 87}, {"atoms": "Ge2–O4", "group": "OH", "length_ang": 1.776, "bond_order": 0.78, "charge": -0.88, "hydrogen_bonds_accepted": 0, "angle_from_the_leaving_atom": 93}, {"atoms": "Ge2–F7", "group": "F", "length_ang": 1.84, "bond_order": 0.51, "charge": -0.64, "hydrogen_bonds_accepted": 0, "angle_from_the_leaving_atom": 176}]}, {"point": "saddle 3", "what": "Between the two ends of its descents, Ge2–O5 breaks.", "unstable_mode_per_cm": "108i", "that_mode_mostly_changes": ["Ge2–O5"], "free_energy_at_25_C_kJ_per_mol": {"ωB97M-V": 27.2, "PBE0-D3(BJ)": 29.8, "r²SCAN-D4": 25.2, "LC-ωPBE-D3(BJ)": 33.6, "CCSD(T)": 33.7, "ωB97M-V in C-PCM": 23.6}, "energy_without_thermal_terms_by_ωB97M-V_kJ_per_mol": -37.4, "centre": "Ge2", "centre's_charge": 1.83, "centre's_neighbours": [{"atoms": "Ge2–O5", "group": "OH(Si), which leaves", "length_ang": 2.795, "bond_order": 0.07, "charge": -0.9, "hydrogen_bonds_accepted": 0}, {"atoms": "Ge2–O1", "group": "OH", "length_ang": 1.747, "bond_order": 0.84, "charge": -0.88, "hydrogen_bonds_accepted": 0, "angle_from_the_leaving_atom": 84}, {"atoms": "Ge2–O3", "group": "OH", "length_ang": 1.777, "bond_order": 0.74, "charge": -0.82, "hydrogen_bonds_accepted": 1, "angle_from_the_leaving_atom": 78}, {"atoms": "Ge2–O4", "group": "OH", "length_ang": 1.766, "bond_order": 0.79, "charge": -0.86, "hydrogen_bonds_accepted": 0, "angle_from_the_leaving_atom": 70}, {"atoms": "Ge2–F7", "group": "F", "length_ang": 1.772, "bond_order": 0.6, "charge": -0.59, "hydrogen_bonds_accepted": 0, "angle_from_the_leaving_atom": 169}]}, {"point": "the products' complex", "molecules": "GeH₃O₃F + SiH₄O + 3 H₂O", "free_energy_at_25_C_kJ_per_mol": {"ωB97M-V": 23.7, "PBE0-D3(BJ)": 19.3, "r²SCAN-D4": 18.6, "LC-ωPBE-D3(BJ)": 26.6, "CCSD(T)": 26.0, "ωB97M-V in C-PCM": 23.4}, "energy_without_thermal_terms_by_ωB97M-V_kJ_per_mol": -38.6, "centre": "Ge2", "centre's_charge": 1.85, "centre's_neighbours": [{"atoms": "Ge2–O5", "group": "OH(Si), which leaves", "length_ang": 3.614, "bond_order": 0, "charge": -0.9, "hydrogen_bonds_accepted": 1}, {"atoms": "Ge2–O1", "group": "OH", "length_ang": 1.751, "bond_order": 0.83, "charge": -0.88, "hydrogen_bonds_accepted": 0}, {"atoms": "Ge2–O3", "group": "OH", "length_ang": 1.778, "bond_order": 0.75, "charge": -0.83, "hydrogen_bonds_accepted": 1}, {"atoms": "Ge2–O4", "group": "OH", "length_ang": 1.755, "bond_order": 0.82, "charge": -0.88, "hydrogen_bonds_accepted": 0}, {"atoms": "Ge2–F7", "group": "F", "length_ang": 1.759, "bond_order": 0.63, "charge": -0.58, "hydrogen_bonds_accepted": 0}], "imaginary_modes_counted_as_real_per_cm": ["13i"]}], "barrier": {"at_25_C_kJ_per_mol": {"ωB97M-V": 34.7, "PBE0-D3(BJ)": 34.8, "r²SCAN-D4": 25.5, "LC-ωPBE-D3(BJ)": 38.1, "CCSD(T)": 47.9, "ωB97M-V in C-PCM": 38.4}, "range_over_the_methods_kJ_per_mol": 22.4, "that_range_as_percent_of_ωB97M-V's_barrier": 65, "by_ωB97M-V_it_runs": "from the separate reactants to saddle 1", "its_parts_by_ωB97M-V_kJ_per_mol": {"energy_in_a_vacuum": -42.3, "the_continuum": 12.9, "zero_point_energy": 6.6, "thermal_enthalpy": -3.3, "minus_T_times_entropy": 60.7}, "the_same_rise_by_the_structures'_B3LYP-D4_kJ_per_mol": 35.6}, "rates": [{"celsius": 25, "barrier_by_ωB97M-V_kJ_per_mol": 34.7, "log10_of_the_rate_per_second_with_1_mol_per_L_of_etchant": {"ωB97M-V": 6.7, "PBE0-D3(BJ)": 6.7, "r²SCAN-D4": 8.3, "LC-ωPBE-D3(BJ)": 6.1, "CCSD(T)": 4.4, "ωB97M-V in C-PCM": 6.1}, "log10_of_the_dilute_rate_constant_from_the_separate_reactants_by_ωB97M-V_L_per_mol_s": 6.7}, {"celsius": 80, "barrier_by_ωB97M-V_kJ_per_mol": 46.2, "log10_of_the_rate_per_second_with_1_mol_per_L_of_etchant": {"ωB97M-V": 6.0, "PBE0-D3(BJ)": 6.0, "r²SCAN-D4": 7.4, "LC-ωPBE-D3(BJ)": 5.5, "CCSD(T)": 4.1, "ωB97M-V in C-PCM": 5.5}}], "other_minima": [{"point": "intermediate 3", "what": "an adduct", "molecules": "GeSiH₇O₄F + 3 H₂O", "free_energy_at_25_C_kJ_per_mol": {"ωB97M-V": 4.6, "PBE0-D3(BJ)": 11.6, "r²SCAN-D4": -0.3, "LC-ωPBE-D3(BJ)": 12.4, "CCSD(T)": 18.7, "ωB97M-V in C-PCM": 1.2}, "energy_without_thermal_terms_by_ωB97M-V_kJ_per_mol": -66.8, "centre": "Ge2", "centre's_charge": 1.78, "centre's_neighbours": [{"atoms": "Ge2–O5", "group": "O(Si), which leaves", "length_ang": 1.784, "bond_order": 0.7, "charge": -0.99, "hydrogen_bonds_accepted": 0}, {"atoms": "Ge2–O1", "group": "OH", "length_ang": 1.788, "bond_order": 0.76, "charge": -0.87, "hydrogen_bonds_accepted": 0, "angle_from_the_leaving_atom": 121}, {"atoms": "Ge2–O3", "group": "OH", "length_ang": 1.799, "bond_order": 0.71, "charge": -0.84, "hydrogen_bonds_accepted": 1, "angle_from_the_leaving_atom": 117}, {"atoms": "Ge2–O4", "group": "OH₂", "length_ang": 1.973, "bond_order": 0.43, "charge": -0.7, "hydrogen_bonds_accepted": 0, "angle_from_the_leaving_atom": 87}, {"atoms": "Ge2–F7", "group": "F", "length_ang": 1.851, "bond_order": 0.5, "charge": -0.63, "hydrogen_bonds_accepted": 0, "angle_from_the_leaving_atom": 93}]}], "ways_into_side_wells": [{"from": "intermediate 1", "to": "intermediate 3", "point": "saddle 4", "what": "Between the two ends of its descents, H22 moves from O10 to O3.", "unstable_mode_per_cm": "529i", "that_mode_mostly_changes": ["O3–H22", "O10–H22"], "free_energy_at_25_C_kJ_per_mol": {"ωB97M-V": 10.8, "PBE0-D3(BJ)": 10.8, "r²SCAN-D4": -2.3, "LC-ωPBE-D3(BJ)": 14.6, "CCSD(T)": 29.2, "ωB97M-V in C-PCM": 7.4}, "energy_without_thermal_terms_by_ωB97M-V_kJ_per_mol": -54.6, "note": "By ωB97M-V, with the thermal terms, it lies under a neighbouring minimum, and so is no barrier from that side.", "centre": "Ge2", "centre's_charge": 1.78, "centre's_neighbours": [{"atoms": "Ge2–O5", "group": "O(Si), which leaves", "length_ang": 1.79, "bond_order": 0.7, "charge": -0.99, "hydrogen_bonds_accepted": 0}, {"atoms": "Ge2–O1", "group": "OH", "length_ang": 1.806, "bond_order": 0.71, "charge": -0.84, "hydrogen_bonds_accepted": 1, "angle_from_the_leaving_atom": 118}, {"atoms": "Ge2–O3", "group": "OH", "length_ang": 1.916, "bond_order": 0.51, "charge": -0.77, "hydrogen_bonds_accepted": 1, "angle_from_the_leaving_atom": 90}, {"atoms": "Ge2–O4", "group": "OH", "length_ang": 1.802, "bond_order": 0.71, "charge": -0.84, "hydrogen_bonds_accepted": 1, "angle_from_the_leaving_atom": 121}, {"atoms": "Ge2–F7", "group": "F", "length_ang": 1.868, "bond_order": 0.48, "charge": -0.64, "hydrogen_bonds_accepted": 0, "angle_from_the_leaving_atom": 91}], "other_changing_bonds": [{"atoms": "O3–H22", "length_ang": 1.226, "bond_order": 0.4}, {"atoms": "O10–H22", "length_ang": 1.191, "bond_order": 0.44}]}], "net_reaction": {"about": "That bond's reaction with the neutral reagent, between separate molecules in the continuum with no explicit water, each at 1 mol/L but for water, which is pure. Against eight measured equilibria, ωB97M-V's net reactions are 28 kJ/mol (109%) too favourable for the four in which HF replaces a borate's OH, and 6 (47%) off on average for the rest. Against the NBS tables (Wagman et al., J. Phys. Chem. Ref. Data 11, Suppl. 2, 1982), ωB97M-V in SMD hydrates a lone HF 14 kJ/mol (43%) too weakly, and a water 4 kJ/mol (16%) too strongly, which by itself makes the side with HF too high.", "smiles": "F + [OH][Ge]([OH])([OH])[O][SiH3] >> O[SiH3] + [OH][Ge]([OH])([OH])[F]", "free_energy_at_25_C_kJ_per_mol": {"ωB97M-V": -21.6, "PBE0-D3(BJ)": -20.3, "r²SCAN-D4": -24.2, "LC-ωPBE-D3(BJ)": -19.8, "CCSD(T)": -17.1, "ωB97M-V in C-PCM": -17.2}, "energy_without_thermal_terms_by_ωB97M-V_kJ_per_mol": -16.5}, "other_saddles_or_held_points": {"about": "These are the structures' own B3LYP-D4 energies, with no thermal terms, above the reactants' complex. None is on the paths above.", "list": [{"between": ["the reactants' complex", "intermediate 3"], "is_a_saddle": true, "energy_kJ_per_mol": 36.0, "changing_bonds_ang": ["Ge–F 2.39", "F–H 1.27", "O–H 1.10"]}]}, "starts_in_the_search": 9551, "series": ["Ge–OSiH₃, with OH or F on the centre, in which what changes is the number of F groups on the centre", "Ge(OH)₃–OSiH₃ with each etchant"], "structures_ang": {"the separate cluster": ["O 1.865 -1.162 -1.121", "Ge 0.266 -0.451 -0.840", "O -0.191 0.815 -1.991", "O -1.086 -1.580 -1.021", "O 0.420 0.152 0.808", "Si -0.483 0.978 1.921", "H 1.944 -1.561 -2.004", "H 0.478 1.516 -2.065", "H -0.996 -2.368 -0.460", "H -0.630 2.396 1.510", "H 0.240 0.899 3.210", "H -1.827 0.366 2.054"], "the reactants' complex": ["O -0.299 -0.442 -1.357", "Ge 0.346 -1.303 0.082", "O -0.684 -1.102 1.496", "O 2.002 -0.722 0.277", "O 0.406 -3.035 -0.213", "Si 0.829 -4.091 -1.412", "F 1.820 1.966 0.641", "O -1.980 2.924 0.585", "O -0.357 1.434 2.363", "O 0.118 2.213 -0.967", "H -1.233 -0.647 -1.532", "H -0.610 -0.171 1.854", "H 2.029 0.251 0.442", "H -0.005 -3.862 -2.618", "H 2.259 -3.924 -1.768", "H 0.594 -5.455 -0.888", "H 1.018 2.120 -0.145", "H -2.136 3.870 0.738", "H -2.843 2.562 0.324", "H -1.001 1.970 1.852", "H 0.499 1.642 1.938", "H -0.684 2.529 -0.470", "H -0.088 1.275 -1.223"], "saddle 1": ["O -0.588 1.098 -1.378", "Ge -1.308 0.421 0.109", "O -0.388 -0.838 0.983", "O -3.072 0.231 0.088", "O -1.086 1.796 1.210", "Si -0.384 2.079 2.671", "F -1.550 -1.496 -1.401", "O 0.556 -2.138 -2.235", "O 1.987 -0.092 -1.642", "O 2.375 -0.519 1.040", "H -0.891 0.600 -2.155", "H -0.512 -1.705 0.561", "H -3.314 -0.503 -0.501", "H 1.082 1.853 2.607", "H -0.648 3.494 3.021", "H -0.957 1.196 3.718", "H -0.491 -1.842 -1.858", "H 0.532 -2.251 -3.200", "H 1.188 -1.348 -2.033", "H 2.259 -0.222 -0.699", "H 1.232 0.530 -1.579", "H 1.401 -0.630 1.131", "H 2.577 0.288 1.539"], "intermediate 1": ["O 0.122 -2.919 -0.427", "Ge -0.586 -1.273 -0.601", "O -0.124 -0.219 -2.001", "O -1.806 -0.671 0.595", "O 0.816 -0.554 0.431", "Si 2.145 -1.300 1.068", "F -1.991 -1.981 -1.635", "O 0.582 1.970 0.750", "O 0.320 2.436 -1.745", "O -1.799 1.812 1.658", "H -0.423 -3.568 -0.898", "H -0.726 -0.396 -2.743", "H -2.695 -0.921 0.295", "H 2.986 -1.926 0.018", "H 2.936 -0.237 1.739", "H 1.777 -2.325 2.075", "H -1.883 0.876 1.335", "H 0.733 0.956 0.659", "H 0.505 2.287 -0.226", "H 1.142 2.685 -2.195", "H 0.183 1.472 -1.942", "H -0.357 2.034 1.165", "H -1.858 1.763 2.625"], "saddle 2": ["O 1.368 2.507 -0.653", "Ge 1.706 0.901 0.069", "O 2.719 -0.312 -0.778", "O 0.847 0.404 1.574", "O 0.186 0.234 -0.948", "Si -1.021 1.101 -1.714", "F 3.149 1.549 1.043", "O -0.060 -2.164 -0.852", "O -1.800 -0.037 2.009", "O -1.960 -2.485 0.879", "H 1.970 3.178 -0.295", "H 3.631 -0.264 -0.450", "H 0.080 -0.952 -0.902", "H -0.496 1.794 -2.911", "H -2.029 0.094 -2.122", "H -1.634 2.072 -0.782", "H 0.756 -2.555 -0.499", "H 1.371 0.632 2.359", "H -0.853 0.188 1.830", "H -2.315 0.661 1.576", "H -0.799 -2.351 -0.175", "H -1.998 -1.582 1.295", "H -2.819 -2.611 0.448"], "intermediate 2": ["O 0.035 -2.663 -1.093", "Ge -0.850 -1.113 -0.930", "O -0.605 0.198 -2.145", "O -1.807 -0.745 0.520", "O 0.864 -0.485 -0.075", "Si 2.319 -1.320 0.081", "F -2.335 -1.760 -1.805", "O 0.727 1.791 0.890", "O -0.772 2.760 -1.131", "O -0.849 0.619 2.790", "H -0.497 -3.316 -1.573", "H -1.281 0.121 -2.838", "H -1.323 -0.320 1.260", "H 2.833 -1.703 -1.249", "H 3.241 -0.354 0.722", "H 2.146 -2.502 0.949", "H -0.352 0.140 3.473", "H 0.830 0.511 0.322", "H 0.171 2.279 0.226", "H -0.310 3.374 -1.723", "H -0.726 1.881 -1.579", "H 0.138 1.587 1.652", "H -1.599 1.020 3.257"], "saddle 3": ["O 1.521 1.697 -0.277", "Ge 2.081 0.323 0.645", "O 1.591 -1.238 -0.047", "O 1.986 0.500 2.400", "O -0.586 0.147 1.461", "Si -1.301 -1.345 1.570", "F 3.843 0.350 0.461", "O -0.042 -1.414 -2.265", "O -1.893 1.989 0.057", "O -0.399 1.247 -2.105", "H 0.834 1.501 -0.973", "H 2.218 -1.955 0.152", "H 1.037 0.524 2.630", "H -2.579 -1.250 2.324", "H -0.359 -2.217 2.304", "H -1.591 -1.915 0.231", "H -0.839 -1.895 -1.990", "H 0.546 -1.435 -1.475", "H -0.340 0.268 -2.272", "H -1.493 1.776 -0.819", "H -1.096 0.866 0.987", "H -2.838 1.793 -0.035", "H -0.303 1.683 -2.966"], "the products' complex": ["O 2.136 1.499 -0.933", "Ge 2.346 0.297 0.323", "O 1.852 -1.294 -0.302", "O 1.715 0.647 1.922", "O -0.893 0.082 1.911", "Si -1.485 -1.465 1.855", "F 4.087 0.276 0.569", "O -0.282 -1.284 -2.095", "O -1.865 1.946 0.333", "O -0.381 1.399 -1.885", "H 1.210 1.513 -1.307", "H 1.756 -1.963 0.398", "H 0.737 0.448 1.969", "H -2.541 -1.663 2.879", "H -0.351 -2.375 2.141", "H -2.051 -1.756 0.515", "H 0.487 -1.378 -1.489", "H 0.030 -1.617 -2.951", "H -0.425 0.423 -2.075", "H -1.399 1.785 -0.525", "H -1.313 0.789 1.331", "H -2.809 1.838 0.137", "H -0.562 1.850 -2.724"], "intermediate 3": ["O 1.494 1.920 -1.175", "Ge 1.011 0.746 0.084", "O -0.543 0.930 0.971", "O 0.049 -0.196 -1.359", "O 1.926 -0.765 0.332", "Si 3.121 -1.151 1.406", "F 1.948 1.637 1.408", "O -2.922 -0.079 0.138", "O -1.371 -2.253 -0.548", "O -2.103 1.017 -2.261", "H 2.029 2.626 -0.779", "H -0.408 1.401 1.809", "H -0.393 -1.049 -1.049", "H 4.330 -0.316 1.200", "H 2.661 -1.008 2.809", "H 3.464 -2.570 1.151", "H -0.700 0.342 -1.771", "H -2.135 0.335 0.570", "H -3.669 0.056 0.740", "H -1.013 -2.704 0.232", "H -2.080 -1.661 -0.203", "H -2.074 1.987 -2.237", "H -2.623 0.753 -1.468"], "saddle 4": ["O 1.319 -0.599 0.959", "Ge 0.187 0.720 0.470", "O -1.278 -0.513 0.411", "O -0.144 1.073 -1.266", "O -0.645 1.635 1.764", "Si -0.202 2.995 2.589", "F 1.594 1.948 0.458", "O -0.766 -0.787 -3.179", "O 1.322 -3.043 -0.278", "O -1.103 -2.388 -1.102", "H 2.213 -0.239 1.084", "H -1.556 -0.805 1.294", "H -0.564 -0.048 -2.553", "H -0.075 4.168 1.690", "H -1.287 3.256 3.567", "H 1.072 2.803 3.325", "H -1.583 -0.527 -3.631", "H 0.497 1.724 -1.595", "H 2.004 -3.052 -0.966", "H 1.414 -2.165 0.170", "H -0.191 -2.755 -0.894", "H -1.211 -1.485 -0.333", "H -1.017 -1.915 -1.983"]}, "run_times": ["search by a learned potential (OrbMol-v2) plus a model of solvation, 4 runs (11 to 23 atoms): 72 to 1,337 s each on 16 vCPUs (AMD EPYC).", "convergence of saddles, with the descents to their ends, by B3LYP-D4 in C-PCM water, in PySCF, 5 runs (23 atoms): 403 to 701 s each on 8 vCPUs (AMD EPYC).", "relaxation of the lowest candidates by B3LYP-D4 in C-PCM water, in PySCF, 7 runs (23 atoms): 197 to 845 s each on 8 vCPUs (AMD EPYC, Intel Xeon).", "vibrations by B3LYP-D4 in C-PCM water, in PySCF, 9 runs (23 atoms): 393 to 1,221 s each on 16 vCPUs (AMD EPYC, Intel Xeon).", "def2-TZVPD single points in PySCF, in four functionals in SMD water, and in ωB97M-V also in C-PCM and a vacuum, 17 runs (2 to 23 atoms): 11 to 831 s each on 4 vCPUs (AMD EPYC, Intel Xeon).", "relaxation of the lowest candidates by B3LYP-D4 in C-PCM water, in PySCF, 9 runs (2 to 12 atoms): 12 to 307 s each on 4 vCPUs (AMD EPYC, Intel Xeon).", "vibrations by B3LYP-D4 in C-PCM water, in PySCF, 6 runs (2 to 12 atoms): 7 to 275 s each on 4 vCPUs (AMD EPYC, Intel Xeon).", "search by a learned potential (OrbMol-v2) plus a model of solvation, 3 runs (2 to 8 atoms): 11 to 182 s each on 4 vCPUs (AMD EPYC)."]}